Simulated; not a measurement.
{"formula": "CsRbNpO4", "space_group": "I4mm", "property": "Bader charges", "method": {"name": "r²SCAN+U (U = 1 eV on Np), with Bader's analysis of the density", "program": "our DFT code", "known_error": "In our tests on over 100 crystals, our DFT code's and VASP's mean charges of an element differed by 0.01 e in the median, and by about 0.3 e at most, in perchlorates, where our DFT code's match a calculation with all the electrons."}, "notes": ["Sites are numbered by element in the order of the structure's list, and are given only where an element's atoms differ by 0.05 e or more.", "A Bader charge is not an oxidation state: in a salt it's usually smaller, and in an alloy it also counts how the atoms share the space.", "Our own script averages the atoms' charges, and gives any maximum of the density on a bond between two like atoms of a non-metal or metalloid to those atoms.", "The values leave out spin–orbit coupling.", "The remaining notes are on the crystal's structure and ground state.", "The ground state's moments on neptunium are the spins alone, without the orbital moments that spin–orbit coupling brings. The real moments on neptunium, and their order, may be quite different, or they may vanish.", "With spin–orbit coupling a gap in r²SCAN+U is usually too narrow, so it needn't be nearer the real one than the gap without.", "r²SCAN+U can choose the wrong magnetic order, or give one to a crystal that really has none."], "values": {"mean_charges_e": {"Cs": 0.85, "Rb": 0.86, "Np": 2.81, "O": -1.13}, "charges_of_unlike_sites_e": {"O1": -1.08, "O2": -1.08, "O3": -1.18}, "mean_basin_volumes_Å3": {"Cs": 34.2, "Rb": 26.5, "Np": 14.0, "O": 15.6}}, "structure": {"cell": {"a": 4.361, "c": 14.505}, "sites": [["Cs", "2a", 0, 0, 0], ["Rb", "2a", 0, 0, 0.3041], ["Np", "2a", 0, 0, 0.6594], ["O", "2a", 0, 0, 0.5284], ["O", "2a", 0, 0, 0.7903], ["O", "4b", 0, 0.5, 0.1603]], "relaxed_in": "r²SCAN+U (U = 1 eV on Np)", "starting_structure": "a calculated one from the Alexandria database"}, "ground_state": {"method": "r²SCAN+U", "program": "our DFT code", "energy_above_hull_meV_per_atom": 5, "magnetic_order": "antiferromagnetic"}, "run_times": {"this_property": ["Our DFT code, r²SCAN+U single point with Bader charges (14 atoms, 144 k-points, spin-polarised): 18 s on 16 vCPUs (AMD EPYC)."]}}